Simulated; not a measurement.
{"formula": "Rb4CaCd3Cl12", "space_group": "Im-3m", "property": "orbital make-up of the electronic states", "method": {"name": "r²SCAN+rVV10, with Löwdin's projections of the states", "program": "our DFT code", "known_error": "In our tests on 61 crystals, our DFT code and VASP agreed within 0.05 eV on a centre and 1 point on a share nine times in ten, but another choice of orbitals often changes a share by 10 to 60% of itself, and typically moves a centre by 0.1 eV, or by 0.3 for an early metal's d and 0.7 for a metal's p."}, "notes": ["Our DFT code projects the states on free atoms' orbitals, made orthogonal by Löwdin's method, and our own script averages over energy, so counts and shares are approximate.", "A shell's centre is the mean energy of the middle 80% of its filled states, over all its element's atoms, and its marks are the means around their 10% and 90% points. Its count includes its share of the bonds, so a formally empty shell has one too.", "In our tests against measurement (in arXiv:1505.05245 and arXiv:2007.11150), r²SCAN put the d states of Zn and Cd 1.6 to 3.2 eV too high.", "Energies are from the valence-band top, and states are counted down to −17 eV. A shell may have gaps between its marks, so its centre is a mean and needn't be a level. Weight in a distant band can pull a mark far out, and the centre too.", "The shares of the highest filled and the lowest empty state are means over any states that are degenerate with them. Those within 0.3 eV can differ, since a flatter band nearby can outweigh that state.", "The empty d shell of Ca is projected on for the shares, and not for the counts.", "The d shell of Ca is wide enough to take in part of the neighbours' states, so its weight in the filled states can be too high.", "These states are calculated without spin–orbit coupling, which would split Rb 4p.", "The remaining notes are on the crystal's structure and ground state.", "The gap of a halide in r²SCAN+rVV10 is typically 25 to 35% too narrow, by our tests."], "caution": "Some of these results are doubtful; see the notes after them.", "structure": {"cell": {"a": 10.427}, "sites": [["Rb", "8c", 0.25, 0.25, 0.25], ["Ca", "2a", 0, 0, 0], ["Cd", "6b", 0, 0.5, 0.5], ["Cl", "12d", 0.25, 0, 0.5], ["Cl", "12e", 0.2541, 0, 0]], "relaxed_in": "r²SCAN+rVV10", "starting_structure": "a calculated one from the Alexandria database"}, "values": {"filled_shells": {"Rb 4p": {"electrons_per_atom": 6.0, "centre_eV": -8.97, "lower_mark_eV": -9.0, "upper_mark_eV": -8.9}, "Cd 4d": {"electrons_per_atom": 10.0, "centre_eV": -6.7, "lower_mark_eV": -7.0, "upper_mark_eV": -6.0}, "Cl 3p": {"electrons_per_atom": 5.7, "centre_eV": -1.39, "lower_mark_eV": -3.1, "upper_mark_eV": -0.5}}, "shares_within_0.3_eV_of_the_valence_band_top_percent": {"Cl 3p": 89, "Cd 4d": 9, "the rest": 1}, "shares_within_0.3_eV_of_the_conduction_band_bottom_percent": {"Cl 3p": 10, "the rest": 90}, "shares_of_the_highest_filled_state_percent": {"Cl 3p": 88, "Cd 4d": 11}, "shares_of_the_lowest_empty_state_percent": {"Cl 3p": 7, "the rest": 93}}, "ground_state": {"method": "r²SCAN+rVV10", "program": "our DFT code", "energy_above_hull_meV_per_atom": 24, "magnetic_order": "none"}, "notes_on_the_results": {"notes": ["The highest energy at which Rb 4p holds most of the states is −8.93 eV, and the next band begins 1.70 eV above that.", "The rest of the states lies in shells that aren't named, such as most elements' outer s, or in no orbital, as between the atoms. At the conduction-band bottom it is so large that the named shells are a poor description. Most metals' empty p shells aren't projected on, so their neighbours' counts and shares take in part of that weight."]}, "run_times": {"this_property": ["Our DFT code, r²SCAN+rVV10 single point with density of states, 2 runs (20 atoms, 4×4×4 k-mesh, 8×8×8 k-mesh for the density of states): 33 to 37 s each on 16 vCPUs (Intel Xeon).", "Of these, the runs added for the analysis of the shells (methods run: r²SCAN+rVV10) used 9.9 vCPU-minutes.", "Of these, the runs added for the analysis of the band edges (methods run: r²SCAN+rVV10) used 8.8 vCPU-minutes.", "A calculation may also rest on runs that weren't added for it."]}}